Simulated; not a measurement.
{"step": "SiCl2N(CH3)2* → SiClN(CH3)2* + Cl*", "face": "C54-TiSi₂(131)", "about": "Part of a network of reactions for the thermal atomic layer deposition of TiSi2 on itself. The slab was cut from the crystal at rev-vdW-DF2's lattice (a = 4.805, b = 8.267, c = 8.541 Å), and is 7.5 Å thick, with its lowest 50% of atoms held and Si and Ti outermost. In rev-vdW-DF2 its surface energy is 10% above that of the lowest face that was tried, (111), at chemical potentials midway between those of the film's equilibria with its two neighbouring solids. In rev-vdW-DF2's tests of this slab with Cl, CO and an adatom, a finer k-mesh than the energies' moved an energy of adsorption by up to 0.01 eV (0.8%), a wider cell (where the site was the same) by 0.008 eV (0.5%), and more held layers by 0.01 eV (0.7%), where the percentages are of those energies' mean size. By rev-vdW-DF2's static energies this ending would take up more Si even at the film's Si-poor limit, so a lone fragment here binds to a face that would probably be partly covered. The film is taken to be this form of the crystal, though it may grow in another, or be amorphous.", "method": "Plane-wave PAW DFT in our DFT code. rev-vdW-DF2 made the structures and vibrations, from starts that learned potentials proposed, and r²SCAN+rVV10, optB88-vdW and RPBE are single points on those structures. optB88-vdW is close kin to rev-vdW-DF2, so their agreement shows little, and RPBE has no dispersion, so it binds large fragments too weakly. A star marks what is adsorbed. Each fragment is alone in its cell on a clean face, where a film that grows is crowded and rough. Energies are electronic, with no zero-point energy unless they say so. The slab is Ti24Si48, with its lowest 36 atoms held, in a cell of 1.11 nm² by 25 Å, with a dipole correction. Its k-mesh is 2×2 shifted for structures and 3×3 shifted for energies, which are extrapolated from a Gaussian smearing of 0.2 eV. Each energy had a search for lower electronic states. rev-vdW-DF2's also tested for a magnet, and the other methods have spin only where it found one. Wavenumbers are with the slab held still, so by the reduced mass the stretch of a bond to one of its atoms is too low, by up to about half where that atom is much the lighter. Reactants and products are each at their lowest found, and apart, from runs that aren't among those timed here. Atoms count as bonded within 1.22 times the sum of their covalent radii plus 0.1 Å, and hollows of different stacking aren't told apart.", "search": "The learned potential PET-MAD began 18 scans and 40 guesses with the bonds half made, and refined the lowest, which it also tried at 24 other places. Another learned potential climbed from 32 copies of the lowest tops. DFT tried 1 of the lowest paths, and a lower one may exist. Moves between sites and conformers are taken to be faster than the step. One calculator jumped between all these structures, which is the likely cause of any warning on its trajectory's energy.", "known_errors": ["Against 15 barriers of small molecules on Ru, Rh, Ir and NiAl, derived from measurements (three are those of functionals that match molecular beams, one of them RPBE), the mean absolute error was 0.41 eV (46% of the mean size) in rev-vdW-DF2, 0.50 (55%) in r²SCAN+rVV10, 0.35 (39%) in optB88-vdW and 0.16 (18%) in RPBE. On average rev-vdW-DF2 put the 7 from the gas 0.56 eV (77%) too low, the 5 splittings on the surface 0.29 eV (31%) too low and the 3 recombinations 0.28 eV (22%) too high. In rev-vdW-DF2, 29 differences between them of over 0.2 eV (0.87 on average) were 58% off, and 86% had the right sign. So rev-vdW-DF2 missed our pass mark (0.2 eV and 25%, with differences under 50% off and 85% right in sign). RPBE met it. Trends between faces are barely tested. No measured case had a halogen, a precursor or a large ligand, or was on Mo or a silicide.", "A random 162 steps were searched again on PET-MAD alone, about three times as hard and from another seed. In rev-vdW-DF2 its top was over 0.1 eV lower (about 14% of a typical barrier) in 24, and that much higher in 11. Only 10 of the lower ones were converged saddles that lead to the products, and those were at most 0.5 eV lower.", "As a test of the program alone, VASP made r²SCAN+rVV10 single points on the same structures for 1099 steps of smaller fragments without spin. Its barriers differed from our DFT code's by a mean 0.004 eV (0.6% of their mean size), and by at most 0.03."], "outcome": "The top is a saddle that was converged on DFT's forces, with a negative curvature along its mode. DFT relaxations from its two sides gave the structures before and after it. Those could stop at 0.05 eV/Å, so either may be a shelf and no true minimum.", "top_above_the_reactants_eV": {"rev-vdW-DF2": 0.02, "r²SCAN+rVV10": 0.06, "optB88-vdW": 0.01, "RPBE": 0.04, "range": "0.05 eV, of values near zero (0.05 eV without RPBE)"}, "rates": {"about": "By transition-state theory, at kT/h over the highest in free energy of the top and the two sides, with no tunnelling, diffusion or count of equivalent paths. Where two fragments meet, a constant is per site, and is to be multiplied by both coverages. The adsorbate's atoms vibrate harmonically on a rigid slab, with imaginary modes and those under 50 cm⁻¹ raised to that, which understates the entropy of what is loosely bound.", "°C": [200, 300, 400], "forward": {"rev-vdW-DF2_zero_point_change_to_the_top_eV": -0.01, "rev-vdW-DF2_prefactor_over_the_top_at_300_°C_per_s": "4.6e+12", "log10_rate_constant_per_s": {"rev-vdW-DF2": [12.5, 12.6, 12.6], "r²SCAN+rVV10": [12.2, 12.3, 12.3], "optB88-vdW": [12.6, 12.6, 12.7], "RPBE": [12.4, 12.5, 12.5], "range": [0.4, 0.3, 0.4], "range_without_RPBE": [0.4, 0.3, 0.4]}}}, "in_rev-vdW-DF2": {"apart": {"SiCl2N(CH3)2*": "N to 1 Ti; Si to 2 Ti; Cl to 1 Ti", "Cl*": "Cl to 1 Ti"}, "along_the_path": {"before": {"eV_against_the_top_on_the_structures_mesh": -0.02, "parting_Si10–Cl12_Å": 2.38, "bonded": "N to 1 Ti; Si to 2 Ti; Cl to 1 Ti"}, "top": {"eV_against_the_top_on_the_structures_mesh": 0.0, "parting_Si10–Cl12_Å": 2.7, "bonded": "N to 1 Ti; Si to 2 Ti; Cl to 1 Ti"}, "after": {"eV_against_the_top_on_the_structures_mesh": -0.64, "parting_Si10–Cl12_Å": 5.05, "bonded": "N to 1 Ti; Si to 1 Si and 2 Ti; Cl to 1 Ti"}}, "at_the_top": {"bonds_to_the_slab_Å": {"N5–Ti(s)": [2.22], "Si10–Ti(s)": [2.53, 2.89], "Cl12–Ti(s)": [2.42]}, "own_bonds_Å": {"C1–N5": 1.49, "N5–C6": 1.5, "N5–Si10": 1.86, "Si10–Cl11": 2.11, "Si10–Cl12": 2.7}, "bader_charge_e": -0.78, "bader_charges_e": {"C1": 0.29, "N5": -1.4, "C6": 0.27, "Si10": 1.29, "Cl11": -0.73, "Cl12": -0.63}, "work_function_eV": {"clean": 4.38, "with_it": 4.43}, "d_band_centre_of_the_bonded_atoms_when_clean_eV": 1.04, "largest_move_of_a_slab_atom_Å": 0.15, "wavenumbers_cm-1": "97i 59 68 72 105 149 156 168 179 186 238 252 300 322 384 447 498 532 871 992 1071 1079 1134 1198 1385 1413 1420 1431 1439 1449 2918 2920 2981 2987 3008 3063", "structure_Å": "C1 0.00 0.00 2.95; H2 0.08 1.10 3.04; H3 -0.93 -0.25 2.44; H4 -0.01 -0.44 3.97; N5 1.17 -0.51 2.19; C6 2.39 -0.02 2.91; H7 2.33 -0.30 3.98; H8 3.31 -0.46 2.49; H9 2.45 1.07 2.82; Si10 1.31 -2.31 1.76; Cl11 1.84 -3.17 3.62; Cl12 -1.31 -2.81 2.23; Ti(s) 1.25 0.00 0.03; Ti(s) 2.15 -2.95 -0.53; Ti(s) -2.32 -3.22 0.07"}}, "notes": ["SiClN(CH3)2* has no energy, as it relaxed to SiN(CH3)2* + Cl*."], "run_times": ["a search for a fragment's poses with the learned potential PET-MAD (84 atoms): 774 s on 16 vCPUs (AMD EPYC).", "a search for a step's saddles with the learned potential PET-MAD (84 atoms): 1,073 s on 16 vCPUs (Intel Xeon).", "rev-vdW-DF2 search for a saddle and its ends in our DFT code, with the learned potential PET-MAD choosing the steps (84 atoms): 260 s on 16 vCPUs (AMD EPYC).", "rev-vdW-DF2 relaxation of a slab in our DFT code (72 atoms): 31 s on 16 vCPUs (AMD EPYC).", "rev-vdW-DF2 single point on a slab in our DFT code, with a search for lower electronic states, 3 runs (72 to 84 atoms): 14 to 382 s each on 16 vCPUs (AMD EPYC, Intel Xeon).", "r²SCAN+rVV10 single point on a slab in our DFT code, with a search for lower electronic states, 2 runs (72 to 84 atoms): 104 to 206 s each on 16 vCPUs (AMD EPYC).", "optB88-vdW single point on a slab in our DFT code, with a search for lower electronic states, 2 runs (72 to 84 atoms): 31 to 46 s each on 16 vCPUs (AMD EPYC).", "RPBE single point on a slab in our DFT code, with a search for lower electronic states, 2 runs (72 to 84 atoms): 40 to 74 s each on 16 vCPUs (Intel Xeon).", "searches for saddles and their ends with a learned potential, and not DFT (84 atoms): 31 s on one shared H100.", "rev-vdW-DF2 force constants of an adsorbate by finite differences in our DFT code, 2 runs (84 atoms): 516 to 1,067 s each on 16 vCPUs (AMD EPYC, Intel Xeon)."]}